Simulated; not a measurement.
{"formula": "BaO", "space_group": "Pm-3n", "property": "refractive index and optical absorption", "method": {"name": "r²SCAN+rVV10 by independent particles, moved to HSE06's gap, without excitons, local fields, phonons or spin–orbit coupling", "program": "dft", "known_error": "In our tests on 54 crystals with direct gaps over 1.2 eV, it missed the refractive index measured below the gap by 3% on average, while Abbe numbers were about a quarter too high, and absorption near the edge was often only half the measured."}, "notes": ["The onsets share the error of HSE06's gap. In our tests on 150 semiconductors to which it gave 1 to 4 eV, HSE06 missed the measured gap by 0.3 eV on average, and was up to about 1 eV too narrow in ionic ones."], "caution": "Some of these results are doubtful; see the notes after them.", "structure": {"cell": {"a": 7.282}, "sites": [["Ba", "6c", 0.25, 0, 0.5], ["O", "6d", 0.25, 0.5, 0]], "relaxed_in": "r²SCAN+rVV10", "starting_structure": "a calculated one from the Alexandria database"}, "values": {"refractive_index_at_long_wavelengths": 1.69, "electronic_permittivity": 2.85, "refractive_index_at_589_nm": 1.73, "abbe_number": null, "onset_of_direct_absorption_at_1_per_μm_eV": 3.26, "onset_above_band_gap_eV": 1.17, "onset_of_direct_absorption_at_10_per_μm_eV": 4.37, "direct_absorption_at_589_nm_per_μm": 0, "efficiency_of_an_ideal_solar_cell_0.5_μm_thick_by_direct_absorption_percent": 1.2}, "measured": ["Measured on BaO (Fm-3m): electronic permittivity 4 (298 K).", "Measured on BaO (Fm-3m): electronic permittivity 3.83.", "Measured on BaO (Fm-3m): electronic permittivity 4 (square of refractive index).", "Measured on BaO (Fm-3m): refractive index 1.98 (at 589.3 nm, 293 K).", "Measured on BaO (rock-salt, Fm-3m): refractive index 1.98 (at 589 nm).", "Measured on BaO (Fm-3m): refractive index 1.883 (extrapolated to infinite wavelength)."], "ground_state": {"method": "r²SCAN+rVV10", "program": "dft", "energy_above_hull_meV_per_atom": 227, "magnetic_order": "none"}, "notes_on_the_results": {"notes": ["Every transition is moved up by 1.16 eV, which makes the least direct gap 2.10 eV, as in HSE06. That is also its band gap.", "The transition across r²SCAN+rVV10's least direct gap, at Γ, is forbidden or nearly so: its Kane energy 2|p|²/m is under 0.01 eV. The first transition at that point whose mean Kane energy is 1 eV or more lies 1.95 eV higher.", "Direct absorption that is under 1 per μm, but can still matter in a thick piece, begins at the least direct gap of 2.10 eV.", "Up to 9 eV, the mean ε₂, smoothed by 0.1 eV, has peaks of 2.0 at 5.1 eV, 2.0 at 6.3 eV, 2.9 at 7.0 eV and 3.8 at 8.8 eV.", "The index rises by 0.0335 from 656 to 486 nm, for an Abbe number of 21.7, which doesn't count, since the crystal absorbs at or near those wavelengths.", "Sunlight (AM1.5G) offers 12.6 mA/cm² above the band gap of 2.10 eV, of which a film 500 nm thick on a mirror, with no reflection at its front, absorbs 0.8. With only the radiative loss of a perfect absorber with that gap, a film's efficiency would be 1.2%. That is as uncertain as the absorption near the edge.", "The shift exceeds the gap that it corrects, so the strength of the absorption near the edge is uncertain.", "The remaining notes are on the crystal's structure and ground state.", "The crystal lies 227 meV per atom above another structure of this formula, a measured one (COD 9008599) in space group Fm-3m.", "At its size, the gap in r²SCAN+rVV10 is typically 20 to 40% too narrow, by our tests, and can be under half the real one."]}, "run_times": {"this_property": ["HSE06 single point (12 atoms, 54 k-points): 11 s on 16 vCPUs (AMD EPYC).", "r²SCAN+rVV10 single point with independent-particle optics (12 atoms, 5×5×5 k-mesh, 145 bands, k·p interpolation between the k-points): 51 s on 4 vCPUs (Intel Xeon).", "r²SCAN+rVV10 single point with independent-particle optics (12 atoms, 5×5×5 k-mesh, 1 k-point for the optics, 50 empty bands): 27 s on 4 vCPUs (Intel Xeon).", "Together these used 8.1 vCPU-minutes."]}}